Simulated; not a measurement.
{"formula": "K3ScNp2Te6", "space_group": "C2/m", "property": "electric field gradients and quadrupole couplings", "method": {"name": "r²SCAN+rVV10", "program": "dft", "known_error": "In our tests on 74 crystals, none a known magnet or with a U, 83 quadrupole couplings lay typically 10% from the measured ones, but small ones can be far off, and in four salts with nearly degenerate d orbitals Fe's Mössbauer splittings were mostly 1.6 to 3 times too large."}, "notes": ["The gradients are for atoms at rest. Vzz is the tensor's principal value of largest size. A coupling is the size of eQVzz/h, for the isotope's tabulated quadrupole moment Q (Stone, IAEA, INDC(NDS)-0833, 2021). A site's number counts its element's sites in the structure's order.", "Spin–orbit coupling is left out, which can move the gradients at and beside Np and Te. In our tests it moved some heavy elements' by next to nothing, and Bi's in Bi₂Se₃ by over half.", "The remaining notes are on the crystal's structure and ground state.", "A partly filled 5f shell has several states in r²SCAN, and a calculation can end in one that is up to 0.1 eV per atom above the lowest, with another gap and another ranking of the magnetic orders.", "The ground state's moments on neptunium are the spins alone, without the orbital moments that spin–orbit coupling brings. The real moments on neptunium, and their order, may be quite different, or they may vanish.", "With moments on an open 5f shell, the gap in r²SCAN+rVV10 was typically one to two thirds of HSE06's in our tests, both without spin–orbit coupling, which may narrow them.", "With spin–orbit coupling a gap in r²SCAN+rVV10 is usually too narrow, so it needn't be nearer the real one than the gap without.", "r²SCAN+rVV10 can choose the wrong magnetic order, or give one to a crystal that really has none."], "caution": "Some of these results are doubtful; see the notes after them.", "structure": {"cell": {"a": 7.764, "b": 13.479, "c": 8.494, "beta": 107.91}, "sites": [["K", "2a", 0, 0, 0], ["K", "4g", 0, 0.3278, 0], ["Sc", "2d", 0, 0.5, 0.5], ["Np", "4h", 0, 0.1655, 0.5], ["Te", "4i", 0.2548, 0, 0.7126], ["Te", "8j", 0.2279, 0.3418, 0.7102]], "relaxed_in": "r²SCAN+rVV10", "starting_structure": "a calculated one from the Alexandria database"}, "values": {"sites": {"K1": {"Vzz_1e21_V_per_m2": -1.1, "asymmetry": 0.52, "isotope": "39K", "quadrupole_coupling_size_MHz": 1.6, "highest_NQR_line_MHz": 0.836}, "K2": {"Vzz_1e21_V_per_m2": -0.95, "asymmetry": 0.08, "isotope": "39K", "quadrupole_coupling_size_MHz": 1.39, "highest_NQR_line_MHz": 0.697}, "Sc": {"Vzz_1e21_V_per_m2": -0.33, "asymmetry": 0.65, "Vzz_axis": "at 41° to its shortest bond (to Te)", "isotope": "45Sc", "quadrupole_coupling_size_MHz": 1.75, "highest_NQR_line_MHz": 0.358}, "Np": {"Vzz_1e21_V_per_m2": null}, "Te1": {"Vzz_1e21_V_per_m2": 7.1, "asymmetry": 0.16}, "Te2": {"Vzz_1e21_V_per_m2": 6.85, "asymmetry": 0.15}}}, "ground_state": {"method": "r²SCAN+rVV10", "program": "dft", "energy_above_hull_meV_per_atom": 0, "magnetic_order": "antiferromagnetic"}, "notes_on_the_results": {"notes": ["In 10²¹ V/m², Vzz comes out as +4.94 (asymmetry 0.87) at Np. That isn't given as a value, since the f shell may be partly filled, and this calculation can't be relied on for which of its orbitals are filled.", "The gradients are those of the magnetic state, whose order, uneven filling of the orbitals or slight distortion can give a site a gradient or an asymmetry that the structure's symmetry forbids. Where it makes a site's atoms differ, the largest is given. Vzz runs from +6.29 to +6.85 at Te2. An NQR line leaves out the hyperfine field of that order, which would split it.", "Where the asymmetry is near 1, Vzz's sign and axis say little.", "The remaining notes are on the crystal's structure and ground state.", "In its magnetic order, a distortion strains the crystal by up to 0.3%, which is averaged out in the structure that is given.", "The ground state's band edges weren't searched for again with spin–orbit coupling, so its gap with that may be too wide."]}, "run_times": {"this_property": ["r²SCAN+rVV10 single point with electric field gradients (24 atoms, 72 k-points, spin-polarised): 4.6 min on 16 vCPUs (Intel Xeon)."]}}